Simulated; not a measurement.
{"formula": "CuB2S4O16", "space_group": "P-1", "property": "pair of antisites", "of": {"defect": "B and Cu on each other's sites", "ends_as": "another defect, in which an exchanged atom lies far from the site that it was given", "charge": 0}, "method": {"name": "r²SCAN supercell, relaxed in a fixed cell", "program": "dft", "known_error": "It wasn't checked against measurement; in our tests larger cells changed it by up to 0.52 eV, and may change it by more where the two atoms aren't neighbours or leave their sites."}, "notes": ["Two nearby atoms of unlike elements, from among B and Cu, were exchanged in a ferromagnetic supercell of 115 atoms that repeats every 11.0 Å, and all atoms were relaxed in the fixed cell.", "Only the neutral defect was calculated, though in a crystal with a gap a charged one may cost less.", "The remaining notes are on the crystal's structure and ground state.", "r²SCAN can choose the wrong magnetic order, or give one to a crystal that really has none."], "caution": "Some of these results are doubtful; see the notes after them.", "values": {"energy_to_exchange_two_nearby_atoms_eV": 3.41}, "structure": {"cell": {"a": 5.305, "b": 7.218, "c": 7.93, "alpha": 73.13, "beta": 70.89, "gamma": 85.53}, "sites": [["Cu", "1a", 0, 0, 0], ["B", "2i", 0.0976, 0.2751, 0.4642], ["S", "2i", 0.092, 0.42, 0.7502], ["S", "2i", 0.2818, 0.9918, 0.2947], ["O", "2i", 0.091, 0.072, 0.1966], ["O", "2i", 0.0826, 0.7351, 0.1049], ["O", "2i", 0.1062, 0.4221, 0.2917], ["O", "2i", 0.1802, 0.7944, 0.4338], ["O", "2i", 0.2139, 0.3558, 0.5725], ["O", "2i", 0.2817, 0.1201, 0.4176], ["O", "2i", 0.3003, 0.4877, 0.7926], ["O", "2i", 0.4516, 0.0328, 0.8121]], "relaxed_in": "r²SCAN", "starting_structure": "a measured one from the Crystallography Open Database"}, "ground_state": {"method": "r²SCAN", "program": "dft", "energy_above_hull_meV_per_atom": 0, "magnetic_order": "ferromagnetic", "kind_of_order_is_decided_in_this_method": false}, "notes_on_the_results": {"notes": ["The pair is B–Cu (4.01 Å), whose exchange takes 3.41 eV.", "The exchanged Cu ends 1.7 Å and the exchanged B ends 1.5 Å from the site that it was given, so the energy is that of what the swap turns into, and not of a plain pair of antisites. The distances that shorten by 0.4 Å or more, to under 3.6 Å, are 2 B–O from 1.96 to 1.36 Å, 1 B–O from 2.36 to 1.43 Å, 1 Cu–O from 3.44 to 1.91 Å, 1 Cu–S from 4.55 to 3.20 Å, 2 B–S from 3.11 to 2.61 Å, 1 B–S from 3.76 to 2.85 Å and 20 more, which may include new bonds. In all, 1 B, 1 Cu and 3 O move by 0.6 to 1.7 Å.", "The exchanged atoms' moments: Cu +0.7 μB, against +0.7 on its own site. Each is counted in a sphere whose size follows the atom's shortest bond, so part of a change can come from that. The crystal's gap in r²SCAN is 1.71 eV, and the swap leaves 1.0 empty states in it, about 0.9 eV above the valence band. Further empty levels lie down to about 0.2 eV under the conduction band, and its filled levels lie up to about 0.2 eV above the valence band.", "A learned potential (PET-OMat) gave DFT its first guess. It also pushed the atoms around this pair to look for other minima, and the lowest that it reached in that way led DFT to the form that counts. Also relaxed: the same pair from its first guess, 0.26 eV higher.", "The remaining notes are on the crystal's structure and ground state.", "The magnetic order is undecided, since the lowest states are too close to rank with confidence.", "Without a U, the gap in r²SCAN of a compound with moments on an open d shell can be several times too narrow."]}, "run_times": {"this_property": ["The learned potential PET-OMat, relaxations of a supercell with an antisite pair (115 atoms, 1 defect position): 4.1 min on 16 vCPUs (Intel Xeon).", "r²SCAN relaxation in a fixed cell, 3 runs (115 atoms, 8 k-points, spin-polarised): from 1.9 min (7 steps) to 2.3 min (10 steps) on 16 vCPUs (AMD EPYC), summing to 6.5 min.", "r²SCAN single point, 5 runs (spin-polarised): from 9 s (23 atoms, 40 k-points) to 1.9 min (115 atoms, 18 k-points) on 16 vCPUs (AMD EPYC), summing to 4.2 min.", "Together these used 4.0 vCPU-hours.", "Its runs, timed or not, include those on the perfect crystal."]}}